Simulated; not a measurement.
{"material": "GaN with O on 6.25% of the anion sites and compensating vacancies on 2.08% of the cation sites, stress-free", "series": ["Wurtzites with 3 O on anion sites and 1 cation vacancy, in a cell of 48 formula units, stress-free: the host changes", "GaN with 3n O on anion sites and n cation vacancies, in a cell of 48 formula units, stress-free: the number n changes"], "method": "Plane-wave PAW DFT in our DFT code, with static nuclei, in a neutral periodic cell of 48 formula units, Ga47N45O3. Structures were searched with the learned potential PET-MAD, which also proposed the steps, and relaxed on r²SCAN+rVV10's forces at the k-point (¼, ¼, ¼). Values in r²SCAN, PBEsol and LDA are each relaxed again in that functional, on its own lattice, and HSE06's are single points on the r²SCAN+rVV10 structures. Energies, gaps and charges are taken on four k-points that include Γ, after a search for lower electronic states, which also tries spin in the main method, and in the others if the gap is narrow. A gap is between the last filled and the first empty level there, a defect's included. The smooth cutoff is centred at 570 eV, or 510 eV in HSE06. The cell's size and c/a are free, and it keeps its hexagonal or cubic shape. Coordinations are Hoppe's effective ones, with their weighted bond lengths. PET-MAD tried each compensating vacancy or guest anion on each site in turn, separately in each stress-free phase. The layered structure is the wurtzite's own cell, relaxed with each column's mean buckling held at zero, so it needn't be a minimum. Two cells' levels are lined up by the mean electrostatic potential at their N atoms. There is no vibrational, surface or interface energy.", "known_errors": ["The checks against measurements give mean differences, for r²SCAN+rVV10 unless another method is named. Our marks were set beforehand. A value's is in brackets, and changes between compositions or stresses have to be within 50% of their size, with 80% going the right way.", "The lattice constant a, against AlScN and GaScN films: 0.8% off on 13 values (mark 1%); the changes are 31% off; 9 of 9 go the right way. This met our marks.", "The ratio c/a, against AlScN, AlBN, GaScN and ZnMgO films: 0.9% off on 20 values (mark 1.5%); the changes are 33% off; 12 of 12 go the right way. This met our marks.", "The HSE06 gap, against AlScN, AlBN, AlYN and ZnMgO films: 12% off on 13 values (mark 10%); the changes are 39% off; 7 of 8 go the right way. This missed our marks.", "The dopant's share past which rock salt is lower than wurtzite, against where it first appears in films: 33% off on 4 values (mark 25%). This missed our marks. It's 49% against 35 to 40% in AlScN, 37% against 58% in ZnMgO, and 19% against 30% in AlCrN.", "Other dopants weren't checked, nor the effects of vacancies or strain.", "VASP's r²SCAN+rVV10 differs by 1% on 7 energies (of 339 meV per formula unit on average).", "In undoped crystals, on 33 energies (of 350 meV per formula unit on average), the differences from the RPA are 3% for r²SCAN+rVV10, 5% for r²SCAN, 9% for PBEsol, 6% for LDA and 4% for HSE06.", "A doped cell's stress-free phases are searched twice, the second time harder. So a lower form may remain.", "Another quasi-random arrangement of the dopants changed 36 energies between phases by 5% on average, and 27 meV per formula unit at most."], "energy_over_the_wurtzite_phase_meV_per_formula_unit": {"layered hexagonal (held flat)": {"r²SCAN+rVV10": 450.5, "r²SCAN": 456.7, "PBEsol": 429.2, "LDA": 446.1, "HSE06": 452.7, "methods_agree_on_the_sign": "yes"}, "rock salt": {"r²SCAN+rVV10": 830.2, "r²SCAN": 884.8, "PBEsol": 801.1, "LDA": 817.1, "HSE06": 898.1, "methods_agree_on_the_sign": "yes"}, "zinc blende": {"r²SCAN+rVV10": 16.0, "r²SCAN": 16.5, "PBEsol": 13.9, "LDA": 13.1, "HSE06": 21.4, "methods_agree_on_the_sign": "yes"}}, "lowest_of_these": {"r²SCAN+rVV10": "wurtzite", "r²SCAN": "wurtzite", "PBEsol": "wurtzite", "LDA": "wurtzite", "HSE06": "wurtzite"}, "changes": {"from": "GaN, stress-free", "the layered hexagonal (held flat) phase's energy over the wurtzite phase's, in meV per formula unit": {"r²SCAN+rVV10": -39.7, "r²SCAN": -38.7, "PBEsol": -38.9, "LDA": -40.9, "HSE06": -37.0, "methods_agree_on_the_sign": "yes"}, "the rock salt phase's energy over the wurtzite phase's, in meV per formula unit": {"r²SCAN+rVV10": -61.1, "r²SCAN": -62.3, "PBEsol": -59.4, "LDA": -63.5, "HSE06": -57.0, "methods_agree_on_the_sign": "yes"}, "the zinc blende phase's energy over the wurtzite phase's, in meV per formula unit": {"r²SCAN+rVV10": 2.3, "r²SCAN": 2.5, "PBEsol": 2.3, "LDA": 2.3, "HSE06": 2.5, "methods_agree_on_the_sign": "yes"}, "the wurtzite phase's gap, in eV": {"r²SCAN+rVV10": -0.54, "r²SCAN": -0.56, "PBEsol": -0.54, "LDA": -0.57, "HSE06": -0.5, "methods_agree_on_the_sign": "yes"}, "the wurtzite phase's last filled and first empty levels, in eV": {"HSE06": [0.44, -0.06]}}, "phases": {"wurtzite": {"search": "PET-MAD relaxed 283 starts, of which 272 kept this phase, and r²SCAN+rVV10 refined 6.", "r²SCAN+rVV10": {"a_A": 3.178, "c_A": 5.166, "c_over_a": 1.626, "mean_u": 0.3772, "least_and_most_buckling_of_a_column_A": [0.55, 0.64], "volume_per_cation_site_A3": 22.59, "by_element": {"Ga": {"coordination": 4.0, "bond_A": 1.939, "bader_charge_e": 1.68}, "N": {"coordination": 4.0, "bond_A": 1.941, "bader_charge_e": -1.67}, "O": {"coordination": 3.0, "bond_A": 1.896, "bader_charge_e": -1.33}}}, "r²SCAN": {"a_A": 3.185, "c_A": 5.178}, "PBEsol": {"a_A": 3.184, "c_A": 5.179}, "LDA": {"a_A": 3.154, "c_A": 5.133}, "gap_eV": {"r²SCAN+rVV10": 1.83, "r²SCAN": 1.8, "PBEsol": 1.35, "LDA": 1.56, "HSE06": 2.76}, "lowest_sites_found": [{"what": "cation vacancy", "bonded_sites": ["N", "O", "O", "O"]}, {"what": "O", "bonded_sites": ["Ga", "Ga", "Ga", "vacancy"], "nearest_vacancy_A": 1.9}, {"what": "O", "bonded_sites": ["Ga", "Ga", "Ga", "vacancy"], "nearest_vacancy_A": 1.9}, {"what": "O", "bonded_sites": ["Ga", "Ga", "Ga", "vacancy"], "nearest_vacancy_A": 1.9}]}, "layered hexagonal (held flat)": {"r²SCAN+rVV10": {"a_A": 3.304, "c_A": 4.674, "c_over_a": 1.415, "mean_u": 0.5, "least_and_most_buckling_of_a_column_A": [0.0, 0.0], "volume_per_cation_site_A3": 22.09, "by_element": {"Ga": {"coordination": 3.6, "bond_A": 1.937, "bader_charge_e": 1.72}, "N": {"coordination": 3.5, "bond_A": 1.937, "bader_charge_e": -1.71}, "O": {"coordination": 2.8, "bond_A": 1.937, "bader_charge_e": -1.34}}}, "r²SCAN": {"a_A": 3.305, "c_A": 4.716}, "PBEsol": {"a_A": 3.31, "c_A": 4.695}, "LDA": {"a_A": 3.282, "c_A": 4.643}, "gap_eV": {"r²SCAN+rVV10": 1.97, "r²SCAN": 1.94, "PBEsol": 1.47, "LDA": 1.74, "HSE06": 2.82}, "last_filled_and_first_empty_levels'_shifts_from_the_wurtzite_phase_eV": {"HSE06": [-0.07, 0.0]}}, "rock salt": {"search": "PET-MAD relaxed 251 starts, of which 251 kept this phase, and r²SCAN+rVV10 refined 18.", "r²SCAN+rVV10": {"a_A": 4.209, "volume_per_cation_site_A3": 18.65, "by_element": {"Ga": {"coordination": 5.9, "bond_A": 2.098, "bader_charge_e": 1.77}, "N": {"coordination": 5.8, "bond_A": 2.095, "bader_charge_e": -1.76}, "O": {"coordination": 5.5, "bond_A": 2.145, "bader_charge_e": -1.39}}}, "r²SCAN": {"a_A": 4.218}, "PBEsol": {"a_A": 4.221}, "LDA": {"a_A": 4.183}, "gap_eV": {"r²SCAN+rVV10": 1.27, "r²SCAN": 1.24, "PBEsol": 0.63, "LDA": 0.67, "HSE06": 2.03}, "last_filled_and_first_empty_levels'_shifts_from_the_wurtzite_phase_eV": {"HSE06": [-0.33, -1.06]}, "lowest_sites_found": [{"what": "cation vacancy", "bonded_sites": ["N", "N", "N", "N", "N", "O"]}, {"what": "O", "bonded_sites": ["Ga", "Ga", "Ga", "Ga", "Ga", "Ga"], "nearest_vacancy_A": 4.7}, {"what": "O", "bonded_sites": ["Ga", "Ga", "Ga", "Ga", "Ga", "Ga"], "nearest_vacancy_A": 4.7}, {"what": "O", "bonded_sites": ["Ga", "Ga", "Ga", "Ga", "Ga", "vacancy"], "nearest_vacancy_A": 2.1}]}, "zinc blende": {"search": "PET-MAD relaxed 251 starts, of which 251 kept this phase, and r²SCAN+rVV10 refined 2.", "r²SCAN+rVV10": {"a_A": 4.487, "volume_per_cation_site_A3": 22.58, "by_element": {"Ga": {"coordination": 4.0, "bond_A": 1.939, "bader_charge_e": 1.67}, "N": {"coordination": 4.0, "bond_A": 1.941, "bader_charge_e": -1.65}, "O": {"coordination": 3.0, "bond_A": 1.897, "bader_charge_e": -1.32}}}, "r²SCAN": {"a_A": 4.497}, "PBEsol": {"a_A": 4.496}, "LDA": {"a_A": 4.455}, "gap_eV": {"r²SCAN+rVV10": 1.59, "r²SCAN": 1.55, "PBEsol": 1.11, "LDA": 1.32, "HSE06": 2.49}, "last_filled_and_first_empty_levels'_shifts_from_the_wurtzite_phase_eV": {"HSE06": [0.08, -0.18]}, "lowest_sites_found": [{"what": "cation vacancy", "bonded_sites": ["N", "O", "O", "O"]}, {"what": "O", "bonded_sites": ["Ga", "Ga", "Ga", "vacancy"], "nearest_vacancy_A": 1.9}, {"what": "O", "bonded_sites": ["Ga", "Ga", "Ga", "vacancy"], "nearest_vacancy_A": 1.9}, {"what": "O", "bonded_sites": ["Ga", "Ga", "Ga", "vacancy"], "nearest_vacancy_A": 1.9}]}}, "r²SCAN+rVV10_structure_of_the_wurtzite_phase": {"cell_A": [[9.533, 0.0, 0.0], [0.0, 11.008, 0.0], [0.0, 0.0, 10.333]], "fractional_positions": {"Ga": "0.0001 0.0002 0.0001; 0.1668 0.2496 0.0003; 0.0000 0.1665 0.2502; 0.1665 0.4167 0.2500; 0.0000 0.0000 0.5012; 0.1664 0.2502 0.5006; 0.0000 0.1664 0.7505; 0.1657 0.4169 0.7509; 0.0000 0.5005 0.0003; 0.1678 0.7507 0.9996; 0.0000 0.6671 0.2495; 0.1667 0.9170 0.2499; 0.0000 0.5002 0.4999; 0.1667 0.7501 0.4995; 0.0000 0.6681 0.7503; 0.1660 0.9165 0.7518; 0.3387 0.9974 0.9984; 0.5000 0.2486 0.9998; 0.3330 0.1666 0.2500; 0.5000 0.4165 0.2498; 0.3326 0.0005 0.4978; 0.5000 0.2500 0.4996; 0.3326 0.1682 0.7515; 0.5000 0.4155 0.7503; 0.3338 0.5000 0.0001; 0.5000 0.7552 0.9981; 0.3336 0.6664 0.2499; 0.5000 0.9166 0.2481; 0.3332 0.4996 0.5005; 0.5000 0.7490 0.4978; 0.3321 0.6649 0.7514; 0.6614 0.9974 0.9983; 0.8333 0.2496 0.0003; 0.6669 0.1666 0.2500; 0.8334 0.4167 0.2500; 0.6675 0.0005 0.4978; 0.8337 0.2502 0.5006; 0.6674 0.1683 0.7515; 0.8343 0.4169 0.7509; 0.6662 0.5000 0.0001; 0.8323 0.7507 0.9996; 0.6664 0.6665 0.2499; 0.8332 0.9170 0.2499; 0.6669 0.4996 0.5005; 0.8333 0.7501 0.4994; 0.6678 0.6650 0.7514; 0.8341 0.9165 0.7518", "N": "0.0000 0.9998 0.1886; 0.1665 0.2502 0.1888; 0.9999 0.1664 0.4390; 0.1664 0.4167 0.4386; 0.0000 0.9994 0.6894; 0.1659 0.2509 0.6890; 0.0000 0.1668 0.9388; 0.1664 0.4168 0.9391; 0.0000 0.5004 0.1888; 0.1669 0.7500 0.1883; 0.9999 0.6669 0.4387; 0.1663 0.9164 0.4392; 0.0000 0.5018 0.6886; 0.1693 0.7514 0.6882; 0.9999 0.6675 0.9384; 0.1672 0.9175 0.9382; 0.3322 0.0007 0.1910; 0.5000 0.2498 0.1885; 0.3333 0.1671 0.4393; 0.4999 0.4167 0.4388; 0.5000 0.2469 0.6882; 0.3327 0.1660 0.9380; 0.5000 0.4157 0.9385; 0.3333 0.4998 0.1886; 0.5000 0.7487 0.1908; 0.3328 0.6664 0.4393; 0.4999 0.9166 0.4435; 0.3329 0.4984 0.6890; 0.3342 0.6664 0.9379; 0.5000 0.9167 0.9458; 0.6678 0.0006 0.1909; 0.8335 0.2502 0.1888; 0.6666 0.1671 0.4393; 0.8334 0.4167 0.4386; 0.8341 0.2510 0.6890; 0.6673 0.1660 0.9380; 0.8335 0.4168 0.9391; 0.6668 0.4998 0.1886; 0.8331 0.7501 0.1883; 0.6671 0.6664 0.4392; 0.8336 0.9164 0.4392; 0.6671 0.4985 0.6890; 0.8306 0.7514 0.6882; 0.6657 0.6664 0.9379; 0.8328 0.9175 0.9382", "O": "0.3134 0.0104 0.6806; 0.5000 0.7289 0.6806; 0.6867 0.0104 0.6806"}}, "run_times": ["one phase's search with PET-MAD, and its r²SCAN+rVV10 relaxations in our DFT code, 6 runs (95 atoms): 457 to 2,115 s each on 8 vCPUs (AMD EPYC, Intel Xeon).", "one route's r²SCAN+rVV10 relaxations and elastic bands in our DFT code, with starts and steps from PET-MAD (95 atoms): 1,064 s on 8 vCPUs (Intel Xeon).", "r²SCAN+rVV10 single points in our DFT code, with a search for lower electronic states and Bader charges (95 atoms): 369 s on 16 vCPUs (Intel Xeon).", "the phases, bands and saddle relaxed again in r²SCAN, in our DFT code, with steps from PET-MAD (95 atoms): 1,837 s on 8 vCPUs (Intel Xeon).", "r²SCAN single points in our DFT code, with a search for lower electronic states (95 atoms): 81 s on 16 vCPUs (Intel Xeon).", "the phases, bands and saddle relaxed again in PBEsol, in our DFT code, with steps from PET-MAD (95 atoms): 315 s on 8 vCPUs (Intel Xeon).", "PBEsol single points in our DFT code, with a search for lower electronic states (95 atoms): 138 s on 16 vCPUs (AMD EPYC).", "the phases, bands and saddle relaxed again in LDA, in our DFT code, with steps from PET-MAD (95 atoms): 658 s on 8 vCPUs (Intel Xeon).", "LDA single points in our DFT code, with a search for lower electronic states (95 atoms): 61 s on 16 vCPUs (AMD EPYC).", "HSE06 single points in our DFT code, with a search for lower electronic states (95 atoms): 3,992 s on 16 vCPUs (AMD EPYC)."]}